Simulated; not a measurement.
{"formula": "K2TlPbBr6", "space_group": "P2_1/c", "property": "orbital make-up of the electronic states", "method": {"name": "r²SCAN+rVV10, with Löwdin's projections of the states", "program": "our DFT code", "known_error": "In our tests on 61 crystals, our DFT code and VASP agreed within 0.05 eV on a centre and 1 point on a share nine times in ten, but another choice of orbitals often changes a share by 10 to 60% of itself, and typically moves a centre by 0.1 eV, or by 0.3 for an early metal's d and 0.7 for a metal's p."}, "notes": ["Our DFT code projects the states on free atoms' orbitals, made orthogonal by Löwdin's method, and our own script averages over energy, so counts and shares are approximate.", "A shell's centre is the mean energy of the middle 80% of its filled states, over all its element's atoms, and its marks are the means around their 10% and 90% points. Its count includes its share of the bonds, so a formally empty shell has one too.", "Energies are from the Fermi level, and states are counted down to −17 eV. A shell may have gaps between its marks, so its centre is a mean and needn't be a level. Weight in a distant band can pull a mark far out, and the centre too.", "Densities of states are of both spins, and are converged to about 5%, except beside narrow peaks and in dips. Those at the Fermi level are averaged over about 0.1 eV, so beside a steep edge they take in its tail.", "The empty d shell of K isn't projected on, though those of Ca, Sr and Ba are. So the other atoms' figures take in part of that weight, and can read up to about a fifth higher than they would beside one of those three.", "The rest of the states lies in shells that aren't named, such as most elements' outer s, or in no orbital, as between the atoms. Most metals' empty p shells aren't projected on, so their neighbours' counts and shares take in part of that weight.", "These states are calculated without spin–orbit coupling, which would split Br 4p, Pb 6p and Tl 6p."], "caution": "The crystal's structure or ground state is in some doubt; see the notes after the results.", "values": {"filled_shells": {"K 3p": {"electrons_per_atom": 6.0, "centre_eV": -13.02, "lower_mark_eV": -13.1, "upper_mark_eV": -13.0}, "Tl 6s": {"electrons_per_atom": 1.6, "centre_eV": -4.59, "lower_mark_eV": -6.7, "upper_mark_eV": -0.1}, "Tl 6p": {"electrons_per_atom": 1.2, "centre_eV": null, "lower_mark_eV": null, "upper_mark_eV": -2.3}, "Pb 6s": {"electrons_per_atom": 1.9, "centre_eV": -7.09, "lower_mark_eV": -8.7, "upper_mark_eV": -1.1}, "Pb 6p": {"electrons_per_atom": 1.5, "centre_eV": null, "lower_mark_eV": null, "upper_mark_eV": -2.3}, "Br 4p": {"electrons_per_atom": 5.5, "centre_eV": -2.22, "lower_mark_eV": -3.6, "upper_mark_eV": -1.4}}, "states_at_the_fermi_level_per_eV_per_atom": 0.43, "mean_states_per_eV_per_atom_in_ranges_from_the_fermi_level": {"−1.5 to 0 eV": 0.2, "−0.3 to 0 eV": 0.33, "0 to 0.3 eV": 0.26, "0 to 1.5 eV": 0.067}, "shares_at_the_fermi_level_percent": {"Br 4p": 57, "Tl 6s": 34, "Pb 6p": 4, "Pb 6s": 2, "the rest": 3}, "states_at_the_fermi_level_per_eV_per_atom_of_its_element": {"Tl 6s": 1.46, "Tl 6p": 0.015, "Pb 6s": 0.083, "Pb 6p": 0.17, "Br 4p": 0.41}}, "structure": {"cell": {"a": 7.477, "b": 8.287, "c": 13.307, "beta": 123.55}, "sites": [["K", "4e", 0.2079, 0.0979, 0.7486], ["Tl", "2a", 0, 0, 0], ["Pb", "2d", 0.5, 0, 0.5], ["Br", "4e", 0.1128, 0.1866, 0.4374], ["Br", "4e", 0.2626, 0.6885, 0.4371], ["Br", "4e", 0.3791, 0.0388, 0.249]], "relaxed_in": "r²SCAN+rVV10", "starting_structure": "a calculated one from the Alexandria database"}, "ground_state": {"method": "r²SCAN+rVV10", "program": "our DFT code", "energy_above_hull_meV_per_atom": 46, "magnetic_order": "none"}, "notes_on_the_results": {"notes": ["Part of Tl 6p lies far down, among the s bands, which pull its lower mark down to −14.6 eV, and can pull its centre too, which comes out at −5.75 eV, so neither is given as a value.", "Part of Pb 6p lies far down, among the s bands, which pull its lower mark down to −14.6 eV, and can pull its centre too, which comes out at −4.56 eV, so neither is given as a value.", "Within 1.5 eV of the Fermi level the density of states, per eV and atom and averaged over about 0.1 eV, is highest (0.77) at the lower end of that range. Within 1.5 eV of the Fermi level it is lowest (0.000) at the upper end of that range.", "The remaining notes are on the crystal's structure and ground state.", "In our runs, under 1% of the halogen-rich crystals that began from a measured structure were metals without moments. So the real crystal may distort, split its valences or take moments, and have a gap, though HSE06 seldom opened one in such a metal's own structure."]}, "run_times": {"this_property": ["Our DFT code, r²SCAN+rVV10 single point with density of states (20 atoms, 100 k-points, 432-point k-mesh for the density of states): 94 s on 16 vCPUs (Intel Xeon)."]}}